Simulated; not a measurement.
{"formula": "ReI3", "space_group": "P2_1/m", "property": "point defect", "of": {"defect": "I vacancy", "site": ["I", "4f", 0.1535, 0.5907, 0.9832]}, "method": {"name": "r²SCAN+rVV10 supercell at one k-point, searched from several starting structures in PBEsol, corrected for its size, and set against HSE06's band edges", "program": "VASP 6.6.1, with our DFT code for the band edges and the permittivity, our DFT code for the search for higher spins, and pydefect 0.10.1 for the correction", "known_error": "Seven anion vacancies' levels were 0.6 eV from measured ones on average; formation energies were 0.5 eV off for Schottky and Frenkel pairs, nearly all in halides, and a like calculation of neutral oxygen vacancies was 0.8 eV off."}, "caution": "Some of these results are doubtful; see the notes after them.", "structure": {"cell": {"a": 8.826, "b": 11.366, "c": 9.31, "beta": 109.68}, "sites": [["Re", "2e", 0.1743, 0.25, 0.364], ["Re", "4f", 0.1697, 0.1411, 0.1385], ["I", "2e", 0.1546, 0.25, 0.8694], ["I", "2e", 0.4613, 0.25, 0.5634], ["I", "2e", 0.8909, 0.25, 0.3932], ["I", "4f", 0.1535, 0.5907, 0.9832], ["I", "4f", 0.1719, 0.0082, 0.3868], ["I", "4f", 0.4758, 0.0899, 0.1947]], "relaxed_in": "r²SCAN+rVV10", "starting_structure": "a calculated one from the Materials Project"}, "values": {"host_band_gap_eV": 1.33, "stable_charges": [1, 0], "further_charges_may_be_stable": true, "transition_levels": [{"charges": "+1/0", "above_valence_band_eV": 0.71, "below_conduction_band_eV": 0.62}], "formation_energy_with_fermi_level_at_valence_band_top_eV": {"+1": 0.88, "0": 1.59}, "formation_energy_with_fermi_level_in_mid_gap_eV": 1.55, "growth_for_these_energies": {"chemical_potentials_from_elements_at_0_K_eV": {"I": -0.1}, "in_equilibrium_with": ["elemental Re"]}, "unpaired_electrons": {"+1": 0, "0": 1}, "capture_of_a_carrier": {"charge_before": 0, "captures": "hole", "zero_phonon_line_eV": 0.71, "relaxation_energy_eV": 0.21, "mean_phonon_energy_meV": 14, "huang_rhys_factor": null, "classical_barrier_to_nonradiative_capture_eV": null, "emission_peak_if_radiative_eV": 0.5, "emission_width_at_300_K_eV": 0.25}}, "ground_state": {"method": "r²SCAN+rVV10", "program": "our DFT code", "energy_above_hull_meV_per_atom": 0, "magnetic_order": "none"}, "notes_on_the_results": {"notes": ["Charges from +3 to −1 were calculated, in a supercell of 48 atoms whose images lie 10.5 Å apart. There, at one mean-value k-point, away from Γ, VASP relaxed 16 defect structures with PBEsol, and then, with r²SCAN+rVV10, the best at each charge that the defect held. A relaxation stops, often at its first step in the second functional, once it is predicted to gain under 4 meV more in the first or 8 meV in the second, and that gain is counted. One that runs out of steps may have up to 50 meV left. The size correction (after Kumagai and Oba) uses a static permittivity of 6.1 to 7.9 by axis. Of three sites it is on the one that is lowest at a charge of +1, by 0.22 and 0.66 eV in PBEsol. Its other charges were started only there, and on another site its levels may differ. Of the six sites that I has, only three were calculated.", "Aligned by the mean electrostatic potential, HSE06's valence-band top lies 0.36 eV below r²SCAN+rVV10's, and its conduction-band bottom 0.03 eV above r²SCAN+rVV10's, whose gap is 0.94 eV with the supercell's settings. These values leave out spin–orbit coupling, which narrows the ground state's gap by 0.05 eV. Unless it is said below, a deep level stays put while those edges move, so its depth changes by that edge's shift.", "It isn't known whether the defect can turn negative.", "At a charge of +1, its 2 nearest Re (at first 2.75 to 2.99 Å away) move about 0.15 Å outwards. At a charge of 0, with one unpaired electron and 69% of the atoms' spin on one Re, its 2 nearest Re (at first 2.75 to 2.99 Å away) move about 0.15 Å outwards.", "By these energies the crystal can't form from I₂ at 1000 K and 1 bar (−1.06 eV for I), so the growth that needs the least of that gas is taken, whether or not it is the best.", "Where a closed shell's last filled and first empty orbitals lay close in energy and were at least partly localised, our DFT code relaxed it in r²SCAN+rVV10 both without spin and as a triplet. For the charge of −1, where they lay 0.07 eV apart, the triplet puts an electron into the conduction band, and so isn't counted as a state of the defect; its total energy is 0.29 eV lower than the closed shell's. With the true, wider gap the defect might hold such a triplet, so the spin at −1 is unsure in r²SCAN+rVV10. No state with opposed spins and no net moment was sought.", "For the charge of −1 the higher spin is passed over only for how its spread carriers are counted. With the true, wider gap the defect might hold them otherwise than in r²SCAN+rVV10, and that spin might then be the lower. So the energy at a charge of −1 turns on that, and isn't settled.", "At a charge of 0 the defect can capture a hole from the valence-band top, which frees 0.71 eV. The atoms then move, by 7.3 amu^½ Å in mass-weighted distance, and give 0.21 eV to phonons, so the emission peaks at 0.50 eV. By the forces that set off that motion, the phonons' mean energy is 14 meV. That makes the band 0.13 eV wide at half its height in the cold, and 0.25 eV at 300 K. The classical barrier to capture and the Huang–Rhys factor are too sensitive to the small forces that were left on the initial structure to be given. Any error in HSE06's gap passes into these energies. Stiff modes rule the phonons' mean energy, so a Huang–Rhys factor made from it would be a lower bound. In our tests in GaN, this method's emission peaks were 0.15 to 0.9 eV too low.", "These numbers aren't settled, and are only for information. With the Fermi level at the valence-band top, the formation energy came out at 3.33 eV at a charge of −1.", "The remaining notes are on the crystal's structure and ground state.", "At its size, the gap in r²SCAN+rVV10 is typically 20 to 40% too narrow, by our tests, and can be under half the real one."]}, "run_times": {"this_property": ["Our DFT code, r²SCAN single point (24 atoms, 12 k-points): 35 s on 4 vCPUs (AMD EPYC).", "Our DFT code, r²SCAN single point (24 atoms, 48 k-points): 25 s on 16 vCPUs (AMD EPYC).", "Our DFT code, r²SCAN single point with band energies, 3 runs (24 atoms): from 20 s (24 k-points, bands at 4 k-points) to 80 s (36 k-points, bands at 71 k-points) on 16 vCPUs (AMD EPYC), summing to 2.1 min.", "Our DFT code, HSE06 single point with band energies (24 atoms, 8 k-points, bands at 3 k-points): 5.8 min on 32 vCPUs (AMD EPYC).", "Our DFT code, HSE06 single point (24 atoms, 8 k-points): 5.7 min on 32 vCPUs (AMD EPYC).", "Our DFT code, r²SCAN DFPT Γ-point phonons, permittivity and Born charges with their ground state (24 atoms, 36 k-points, further k-points of its own for the field's response): 5.8 min on 16 vCPUs (AMD EPYC).", "pydefect, finite-size charge corrections, 18 runs: 2 to 4 s each on 4 vCPUs (AMD EPYC), summing to 48 s.", "Our DFT code, r²SCAN+rVV10 relaxation of a supercell's atoms, to compare its spins, 2 runs (47 atoms, 1 k-point, 5 steps): 3.6 min and 8.3 min (spin-polarised) on 4 vCPUs (Intel Xeon).", "Its runs, timed or not, include those on the perfect crystal, and any on an element, but not those behind its hull of competing phases."]}}